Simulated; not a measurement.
{"step": "Me-amd* → CH3NC(CH3)NCH2* + H*", "covered_by": "Si*, 24 in the cell, or 17.7 a nm²", "abbreviations": {"Me-amd": "N,N'-dimethylacetamidinate, C4H9N2"}, "face": "Ru(10-15)", "about": "Part of a network of reactions for the thermal atomic layer deposition of Ru on itself. The slab was cut from the crystal at rev-vdW-DF2's lattice (a = 2.711, c = 4.276 Å), and is 7.2 Å thick, with its lowest 50% of atoms held. It has narrow (0001) terraces, between steps of both close-packed sorts. In rev-vdW-DF2's tests of this slab with Cl, CO and an adatom, a finer k-mesh than the energies' moved an energy of adsorption by up to 0.01 eV (0.6%), a wider cell (where the site was the same) by 0.01 eV (0.6%), and more held layers by 0.13 eV (7.0%), where the percentages are of those energies' mean size.", "method": "Plane-wave PAW DFT in our DFT code. rev-vdW-DF2 made the structures and vibrations, from starts that learned potentials proposed, and r²SCAN+rVV10, optB88-vdW and RPBE are single points on those structures. optB88-vdW is close kin to rev-vdW-DF2, so their agreement shows little. RPBE has no dispersion, so it binds large fragments too weakly, to the slab and to each other. A star marks what is adsorbed. Energies are electronic, with no zero-point energy unless they say so. PET-MAD ran with D3 dispersion. The slab is Ru80, with its lowest 40 atoms held, in a cell of 1.35 nm² by 27.5 Å, with a dipole correction. Its k-mesh is 2×2 shifted for structures and 3×3 for energies, which are extrapolated from a Gaussian smearing of 0.2 eV. Each energy had a search for lower electronic states. rev-vdW-DF2's also tested for a magnet, and the other methods have spin only where it found one. In a bond or a structure the slab's atoms are marked (s) and the layer's (l), and z is from the slab's highest atom under the layer alone. Atoms count as bonded within 1.22 times the sum of their covalent radii plus 0.1 Å, and hollows of different stacking aren't told apart. Wavenumbers are with the slab held still, so by the reduced mass the stretch of a bond to one of its atoms is too low, by up to about half where that atom is much the lighter. The layer is held still too, so the stretch of a heavy atom's bond to one of its light atoms can be several times too low. The layer serves as the surface. Its atoms stay near their places in the lowest arrangement found in which all touch the slab, and none of the slab's moves by over about 1.8 Å. Each energy is taken against that layer alone. Whatever the equation names is added to the whole layer. Whether such a layer would form, or last at a process's temperature, isn't tested here. Each reactant and product is at its lowest found, in a cell of its own with the whole layer.", "the_layer_alone_in_rev-vdW-DF2": {"copies_by_their_bonds": {"Si to 5 Ru": 8, "Si to 2 Ru": 7, "Si to 3 Ru": 6, "Si to 1 Ru": 3}, "contacts_of_bonding_length_between_copies": {"Si–Si": 47}, "it_rebuilds_the_face": "It moves atoms of the slab by up to about 0.9 Å."}, "search": "The learned potential PET-MAD began 18 scans and 40 guesses with the bonds half made, and refined the lowest. DFT tried 3 of its lowest paths, and a lower one may exist. Moves between sites are taken to be faster than the step.", "known_errors": ["Against 15 barriers of small molecules on Ru, Rh, Ir and NiAl, derived from measurements (three are those of functionals that match molecular beams, one of them RPBE), the mean absolute error was 0.41 eV (46% of the mean size) in rev-vdW-DF2, 0.50 (55%) in r²SCAN+rVV10, 0.35 (39%) in optB88-vdW and 0.16 (18%) in RPBE. On average rev-vdW-DF2 put the 7 from the gas 0.56 eV (77%) too low, the 5 splittings on the surface 0.29 eV (31%) too low and the 3 recombinations 0.28 eV (22%) too high. In rev-vdW-DF2, 29 differences between them of over 0.2 eV (0.87 on average) were 58% off, and 86% had the right sign. So rev-vdW-DF2 missed our pass mark (0.2 eV and 25%, with differences under 50% off and 85% right in sign). RPBE met it. Trends between faces are barely tested. No measured case had a halogen, a precursor or a large ligand, or was on Mo or a silicide.", "That check is of clean faces. Among spectators only two values were checked, water's binding among O on Ru and CO's barrier to burning among O on Rh (with 0.44 of a layer, against the measured 0.5), and the mean absolute error was 0.18 eV (20% of the mean size) in rev-vdW-DF2, 0.33 (37%) in r²SCAN+rVV10, 0.18 (21%) in optB88-vdW and 0.27 (30%) in RPBE. These are too few for a pass.", "A lower arrangement may exist. A fragment that is no step's reactant has seldom had such a start.", "Of 161 random states and tops on covered faces, a search twice as long from another seed found one lower by over 0.1 eV for 29 (18%), by 1.12 eV at most, and only a higher one for 25. It found one for 1 of the 2 that had none.", "In 14 random cases with no spin in the narrower cells, VASP's r²SCAN+rVV10 gave the saddles' heights over their two ends within 0.008 eV of this program's on average (1.0% of their mean size), and 0.04 eV at worst."], "outcome": "The top is a saddle that was converged on DFT's forces, with a negative curvature along its mode. DFT relaxations from its two sides gave the structures before and after it. Those could stop at 0.05 eV/Å, so either may be a shelf and no true minimum.", "top_above_the_reactants_eV": {"covered": {"rev-vdW-DF2": 1.78, "r²SCAN+rVV10": 1.7, "optB88-vdW": 1.72, "RPBE": 1.78, "range": "0.08 eV, 5% of their mean size (0.08 eV without RPBE)"}, "clean": {"rev-vdW-DF2": 0.67, "r²SCAN+rVV10": 0.7, "optB88-vdW": 0.77, "RPBE": 0.85}}, "top_above_the_products_eV": {"covered": {"rev-vdW-DF2": 2.12, "r²SCAN+rVV10": 2.09, "optB88-vdW": 2.2, "RPBE": 2.15, "range": "0.11 eV, 5% of their mean size (0.11 eV without RPBE)"}, "clean": {"rev-vdW-DF2": 0.83, "r²SCAN+rVV10": 0.89, "optB88-vdW": 0.87, "RPBE": 0.94}}, "reaction_energy_eV": {"covered": {"rev-vdW-DF2": -0.35, "r²SCAN+rVV10": -0.38, "optB88-vdW": -0.48, "RPBE": -0.37, "range": "0.13 eV, 33% of their mean size (0.13 eV without RPBE)", "signs": "agree"}, "clean": {"rev-vdW-DF2": -0.16, "r²SCAN+rVV10": -0.19, "optB88-vdW": -0.1, "RPBE": -0.09}}, "rise_of_the_top_from_the_clean_face_eV": {"rev-vdW-DF2": 1.36, "r²SCAN+rVV10": 1.22, "optB88-vdW": 1.36, "RPBE": 1.19, "range": "0.17 eV, 13% of their mean size (0.14 eV without RPBE)", "signs": "agree"}, "rates": {"about": "By transition-state theory, at kT/h over the highest in free energy of the top and the two sides, with no tunnelling, diffusion or count of equivalent paths. Where two fragments meet, a constant is per site, and is to be multiplied by both coverages. The adsorbate's atoms vibrate harmonically on a rigid slab, with imaginary modes and those under 50 cm⁻¹ raised to that, which understates the entropy of what is loosely bound. They leave out the layer's own vibrations and the entropy of its arrangements.", "°C": [200, 300, 400], "forward": {"rev-vdW-DF2_zero_point_change_to_the_top_eV": -0.21, "rev-vdW-DF2_prefactor_over_the_top_at_300_°C_per_s": "2.5e+12", "log10_rate_constant_per_s": {"rev-vdW-DF2": [-4.3, -1.4, 0.8], "r²SCAN+rVV10": [-3.6, -0.7, 1.3], "optB88-vdW": [-3.8, -0.9, 1.1], "RPBE": [-4.3, -1.4, 0.8], "range": [0.7, 0.7, 0.5], "range_without_RPBE": [0.7, 0.7, 0.5]}}, "backward": {"rev-vdW-DF2_zero_point_change_to_the_top_eV": -0.09, "rev-vdW-DF2_prefactor_over_the_top_at_300_°C_per_s": "1.2e+13", "log10_rate_constant_per_s": {"rev-vdW-DF2": [-8.7, -4.8, -2.1], "r²SCAN+rVV10": [-8.3, -4.5, -1.8], "optB88-vdW": [-9.5, -5.5, -2.7], "RPBE": [-9.0, -5.1, -2.3], "range": [1.2, 1.0, 0.9], "range_without_RPBE": [1.2, 1.0, 0.9]}}}, "in_rev-vdW-DF2": {"apart": {"Me-amd*": "N to 1 Si (×2)", "CH3NC(CH3)NCH2*": "C to 1 Si; N to 1 Si (×2)", "H*": "H to 1 Si"}, "along_the_path": {"before": {"eV_against_the_top_on_the_structures_mesh": -1.61, "parting_C12–H13_Å": 1.1, "bonded": "N to 1 Si (×2)"}, "top": {"eV_against_the_top_on_the_structures_mesh": 0.0, "parting_C12–H13_Å": 1.98, "bonded": "N to 1 Si (×2); H to 1 Si"}, "after": {"eV_against_the_top_on_the_structures_mesh": -1.0, "parting_C12–H13_Å": 3.31, "bonded": "N to 1 Si (×2); C to 1 Si; H to 1 Si"}}, "at_the_top": {"bonds_to_the_slab_Å": {"N5–Si(l)": [1.85], "N11–Si(l)": [1.85], "H13–Si(l)": [1.56]}, "own_bonds_Å": {"C1–N5": 1.47, "N5–C6": 1.35, "C6–C7": 1.5, "C6–N11": 1.35, "N11–C12": 1.4}, "bader_charge_e": -1.5, "bader_charges_e": {"C1": 0.32, "N5": -1.39, "C6": 0.95, "C7": 0.02, "N11": -1.46, "C12": 0.29}, "work_function_eV": {"the_layer_alone": 4.59, "with_it": 3.69}, "moment_of_the_cell_μB": 0.54, "wavenumbers_cm-1": "587i 30 89 126 160 193 201 224 270 280 322 378 401 482 535 538 626 664 792 839 968 1002 1054 1087 1107 1139 1184 1342 1357 1367 1408 1415 1423 1433 1446 1467 1601 2915 2936 2989 2993 3014 3023 3047 3138", "structure_Å": "C1 0.00 0.00 3.98; H2 -0.95 0.53 3.81; H3 0.08 -0.27 5.04; H4 0.82 0.69 3.75; N5 0.13 -1.19 3.13; C6 -0.41 -2.34 3.58; C7 -1.38 -2.34 4.72; H8 -2.10 -3.15 4.57; H9 -1.91 -1.39 4.79; H10 -0.88 -2.52 5.69; N11 -0.14 -3.52 2.97; C12 -0.57 -4.75 3.47; H13 0.76 -6.14 2.97; H14 -0.69 -4.86 4.55; H15 -1.18 -5.37 2.81; Si(l) 0.88 -1.04 1.45; Si(l) 0.94 -3.48 1.48; Si(l) 1.28 -6.56 1.56"}}, "doubts": ["Some of these results are doubtful; see the notes after them."], "notes_on_the_results": {"doubts": ["Me-amd* moves distant atoms of the slab or the layer by up to 0.65 Å, so its energy may include a change of the face itself.", "In rev-vdW-DF2 2 of 4 starts of CH3NC(CH3)NCH2* didn't stay as they were. The lowest of those moved an atom of the surface by 1.9 Å, 0.83 eV below the given state, which may be short-lived.", "H* moves distant atoms of the slab or the layer by up to 0.54 Å, so its energy may include a change of the face itself.", "The top moves an atom of the slab or the layer by 0.79 Å, so it doesn't simply lie on the face as that was cut.", "The layer itself may not last. In rev-vdW-DF2 a structure of it in which a copy rose out of contact with the slab lay 1.55 eV lower, and was set aside."]}, "run_times": ["a search for a fragment's layers with the learned potential PET-MAD (112 atoms): 3,566 s on 16 vCPUs (AMD EPYC).", "anneals by molecular dynamics, and relaxations with a learned potential, and not DFT (104 atoms): 140 s on one shared H100.", "relaxations with a learned potential, and not DFT (104 atoms): 2 s on one shared H100.", "rev-vdW-DF2 relaxation of a slab in our DFT code, 5 runs (104 atoms): 140 to 423 s each on 16 vCPUs (AMD EPYC, Intel Xeon).", "rev-vdW-DF2 single point on a slab in our DFT code, with a search for lower electronic states, 4 runs (104 to 119 atoms): 66 to 1,088 s each on 16 vCPUs (AMD EPYC, Intel Xeon).", "a search for a fragment's poses with the learned potential PET-MAD (119 atoms): 1,188 s on 16 vCPUs (AMD EPYC).", "a search for a step's saddles with the learned potential PET-MAD (119 atoms): 1,450 s on 16 vCPUs (AMD EPYC).", "rev-vdW-DF2 search for a saddle and its ends in our DFT code, with the learned potential PET-MAD choosing the steps (119 atoms): 3,505 s on 16 vCPUs (AMD EPYC).", "r²SCAN+rVV10 single point on a slab in our DFT code, with a search for lower electronic states (104 atoms): 229 s on 16 vCPUs (AMD EPYC).", "optB88-vdW single point on a slab in our DFT code, with a search for lower electronic states (104 atoms): 91 s on 16 vCPUs (AMD EPYC).", "RPBE single point on a slab in our DFT code, with a search for lower electronic states (104 atoms): 129 s on 16 vCPUs (Intel Xeon).", "r²SCAN+rVV10 single point on a slab in our DFT code, with a search for lower electronic states (119 atoms): 2,376 s on 32 vCPUs (AMD EPYC).", "optB88-vdW single point on a slab in our DFT code, with a search for lower electronic states (119 atoms): 578 s on 32 vCPUs (Intel Xeon).", "RPBE single point on a slab in our DFT code, with a search for lower electronic states (119 atoms): 227 s on 32 vCPUs (AMD EPYC).", "rev-vdW-DF2 force constants of an adsorbate by finite differences in our DFT code, 3 runs (119 atoms): 923 to 1,606 s each on 16 vCPUs (AMD EPYC, Intel Xeon)."]}